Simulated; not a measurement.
{"formula": "MnVO(PO4)", "space_group": "P-1", "property": "magnetic ground state among collinear orders", "method": {"name": "r²SCAN+U (U = 1.7 eV on Mn and 1 eV on V)", "program": "dft", "known_error": "On oxides and halides with a U in our tests, it told rightly whether a magnet has a net moment or is an antiferromagnet in 158 of 184, missed measured ordered moments by 0.3 μB on average, and gave an order to 10 of 11 that really have none. Its competing phases and elements may have used one too. Put on one zero, their energies agreed within 0.13 meV per atom in nine of ten, but about one magnetic run in fifty ended in another state."}, "notes": ["The moments are spins alone, and a site's is that within a sphere whose radius is about 0.4 of its atom's shortest bond.", "A label such as O3 counts that element's sites, in the structure's order.", "In our tests on oxides, the gap in r²SCAN with a U missed measured ones by 0.5 eV on average, and was about as often too wide as too narrow."], "caution": "Some of these results are doubtful; see the notes after them.", "values": {"magnetic_order": "antiferromagnetic", "kind_of_order_is_decided_in_this_method": true, "net_moment_μB_per_formula_unit": 0.0, "site_moments_μB": {"Mn": [4.07, -4.07], "V": [1.54, -1.54], "O3": [0.04, -0.04]}, "list_of_orders": [{"order": "the ground state's order (spins opposed in none of the V–V pairs at 3.03 Å, all of the Mn–Mn pairs at 3.06 Å, all of the Mn–V pairs at 3.07 Å, all of the Mn–Mn pairs at 3.73 Å, none of the Mn–V pairs at 3.84 Å and all of the V–V pairs at 4.61 Å)", "energy_meV_per_magnetic_atom": -25}, {"order": "spins opposed in none of the V–V pairs at 3.03 Å, all of the Mn–Mn pairs at 3.06 Å, all of the Mn–V pairs at 3.07 Å, all of the Mn–Mn pairs at 3.73 Å, none of the Mn–V pairs at 3.84 Å and none of the V–V pairs at 4.61 Å", "energy_meV_per_magnetic_atom": -23}, {"order": "spins opposed in none of the V–V pairs at 3.03 Å, all of the Mn–Mn pairs at 3.06 Å, all of the Mn–V pairs at 3.07 Å, none of the Mn–Mn pairs at 3.73 Å, none of the Mn–V pairs at 3.84 Å and none of the V–V pairs at 4.61 Å", "energy_meV_per_magnetic_atom": -21}, {"order": "spins opposed in none of the V–V pairs at 3.03 Å, none of the Mn–Mn pairs at 3.06 Å, all of the Mn–V pairs at 3.07 Å, all of the Mn–Mn pairs at 3.73 Å, all of the Mn–V pairs at 3.84 Å and none of the V–V pairs at 4.61 Å", "energy_meV_per_magnetic_atom": -16.4}, {"order": "Mn opposed to V (spins opposed in none of the V–V pairs at 3.03 Å, none of the Mn–Mn pairs at 3.06 Å, all of the Mn–V pairs at 3.07 Å, none of the Mn–Mn pairs at 3.73 Å, all of the Mn–V pairs at 3.84 Å and none of the V–V pairs at 4.61 Å)", "energy_meV_per_magnetic_atom": -11.7}, {"order": "parallel spins", "energy_meV_per_magnetic_atom": 0}]}, "structure": {"cell": {"a": 5.065, "b": 6.433, "c": 6.524, "alpha": 109.55, "beta": 107.04, "gamma": 98.56}, "sites": [["Mn", "2i", 0.1196, 0.244, 0.0317], ["V", "2i", 0.3375, 0.8666, 0.7401], ["P", "2i", 0.3371, 0.3147, 0.61], ["O", "2i", 0.0919, 0.288, 0.3881], ["O", "2i", 0.2255, 0.1664, 0.7262], ["O", "2i", 0.2743, 0.9603, 0.045], ["O", "2i", 0.4093, 0.7583, 0.4464], ["O", "2i", 0.4407, 0.5699, 0.7826]], "relaxed_in": "r²SCAN+U (U = 1.7 eV on Mn and 1 eV on V)", "starting_structure": "a calculated one from the Open Quantum Materials Database"}, "ground_state": {"method": "r²SCAN+U", "program": "dft", "energy_above_hull_meV_per_atom": 49}, "notes_on_the_results": {"notes": ["By their coarse meshes of k-points, the list's energies can be several meV off.", "Spins are opposed in all of the Mn–V pairs at 3.03 Å and in all of the Mn–Mn pairs at 3.03 Å. The pairs that O bridges at over 140° are Mn–O–V at 3.85 Å (151°), all parallel.", "This is the lowest state found from 34 collinear starts. The list's distances and energies, per Mn or V atom, are from rougher runs with fewer k-points, on the structure relaxed from parallel spins. With the two compared states relaxed and with the full k-points, this state lies 27 meV per Mn or V atom below parallel spins. The list leaves out further states, from −20 up.", "The electrons with a U may settle in several states, and this is the lowest that a search found in this cell."]}}